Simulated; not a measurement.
{"formula": "Ca2Mg15In2", "space_group": "R-3m", "property": "Bader charges", "method": {"name": "r²SCAN, with Bader's analysis of the density", "program": "our DFT code", "known_error": "In our tests on over 100 crystals, our DFT code's and VASP's mean charges of an element differed by 0.01 e in the median, and by about 0.3 e at most, in perchlorates, where our DFT code's match a calculation with all the electrons."}, "notes": ["Sites are numbered by element in the order of the structure's list, and are given only where an element's atoms differ by 0.05 e or more.", "A Bader charge is not an oxidation state: in a salt it's usually smaller, and in an alloy it also counts how the atoms share the space.", "Our own script averages the atoms' charges, and gives any maximum of the density on a bond between two like atoms of a non-metal or metalloid to those atoms.", "Electrons between the atoms, as in an electride, count as an atom's unless the density has a maximum there."], "values": {"mean_charges_e": {"Ca": 1.33, "Mg": 0.84, "In": -1.71}, "charges_of_unlike_sites_e": {"Mg1": 1.09, "Mg2": 0.68, "Mg3": 0.87}, "mean_basin_volumes_Å3": {"Ca": 18.2, "Mg": 15.1, "In": 42.7}, "electrons_outside_the_atoms_per_formula_unit": 11.78}, "structure": {"cell": {"a": 10.313, "c": 15.286}, "sites": [["Ca", "6c", 0, 0, 0.3283], ["Mg", "9d", 0.5, 0, 0.5], ["Mg", "18f", 0.3036, 0, 0], ["Mg", "18h", 0.1649, 0.8351, 0.4885], ["In", "6c", 0, 0, 0.0998]], "relaxed_in": "r²SCAN", "starting_structure": "a calculated one from the Alexandria database"}, "ground_state": {"method": "r²SCAN", "program": "our DFT code", "energy_above_hull_meV_per_atom": 57, "magnetic_order": "none"}, "notes_on_the_results": {"notes": ["The density has maxima away from the nuclei, whose 11.78 electrons per formula unit belong to no atom.", "The basins leave out 26% of the cell, where the density is under 0.001 electrons per bohr³ or belongs to no atom."]}, "run_times": {"this_property": ["Our DFT code, r²SCAN single point with Bader charges (19 atoms, 200 k-points): 35 s on 16 vCPUs (AMD EPYC)."]}}